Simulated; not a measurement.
{"property": "capture of carriers at a defect's level", "host": "monoclinic HfO₂", "formula": "HfO2", "space_group": "P2_1/c", "defect": "C on a site of O next to N on a site of O", "symbol": "C_O–N_O", "level": "(0/-1)", "lies_on": "site 1 of O's 2 kinds (4 Hf at a mean 2.20 Å in the crystal) and site 2 of O's 2 kinds (3 Hf at a mean 2.08 Å in the crystal)", "series": ["Capture at the levels of C_O–N_O in monoclinic HfO₂", "Capture at the (0/-1) level of C_O in monoclinic HfO₂, alone and with a neighbouring defect", "Capture at the (0/-1) level of N_O in monoclinic HfO₂, alone and with a neighbouring defect"], "method": "Every value is calculated by DFT, and not measured, in our plane-wave PAW DFT code. Each is under its method's name: the screened hybrid HSE06; DD-r²SCAN, which is r²SCAN with a share of 1/ε∞ = 0.22 of unscreened exact exchange; the middle-range hybrid HISS; or plain r²SCAN, whose gap is too narrow. The cell has 144 sites, on r²SCAN's lattice, with one mean-value k-point and smooth cutoffs centred on 510 eV (HSE06 and HISS) and 540 eV (DD-r²SCAN and r²SCAN). Each charge's start came from a search of many sites, shapes and spins in r²SCAN and HSE06, on an earlier build. HSE06 relaxed those starts. To find two states that a downhill path joins, one charge's structure is then given the other charge and relaxed. Each method relaxed both states at those spins, and followed each along the line through the minima, with closed shells kept unpolarised. Lower electronic states were searched for at both minima's structures, and not at the other points. The points take a looser SCF tolerance than the default, which moved a test's energy by under 0.2 meV. Where the carrier leaves its orbital on the defect, the difference of the two curves is extended as a straight line. Levels have Kumagai and Oba's correction (Phys. Rev. B 89, 195205), and count from that method's own band edges. The ions beyond the cell are added, as a second vibration that a point charge displaces, to the relaxation energies, Huang–Rhys factors, light, barriers and cross-sections. Cross-sections follow Alkauskas, Yan and Van de Walle (Phys. Rev. B 90, 075202), on each method's anharmonic curves. All take HSE06's electron–phonon coupling with the bands within 26 meV of the edge, uncorrected for the cell's charge, and a point charge's Sommerfeld factor at HSE06's harmonic mean mass. That analysis is by our own code. There is no spin–orbit coupling, dispersion term, vibrational entropy or narrowing of the gap by vibrations.", "lab_check": {"result": "This kind missed most of the marks that were set before it was compared with measurements. Only its levels passed. The figures are HSE06's, mostly for Si, Ge and GaN, and no gate oxide or silicon nitride was checked.", "levels": "Passed in HSE06 and DD-r²SCAN, and missed in the other two. 55 of 57 were found, and missed by 0.13 eV on average (10% of the gap), and by up to 0.67. DD-r²SCAN's missed by 0.13, HISS's by 0.18 and r²SCAN's by 0.28. Differences within a host missed by 0.14 eV, which is 90% of their mean size, though those over 0.2 eV had the right sign in 93% of pairs. The only three in oxides (Ga₂O₃ and ZnO) were all about 0.4 eV too shallow (34 to 71% of their depth). HSE06's gaps of GaN and AlN are 8% too narrow, and the other hybrids' 5 to 16% too wide. Oxides' gaps may be further off.", "relaxation_energies": "Missed. 20 were too large by 0.17 eV on average (53% of the measured mean), as an offset and not a factor, and the other hybrids' were larger still. In GaN about 0.07 eV of that comes from how the measured ones are defined. Changes within a host were good to 28%, and those over 0.1 eV had the right sign in 96% of pairs. Ten phonon energies were 37% too low, largely as they leave out the ions beyond the cell.", "light": "Missed. All 16 energies were too low, by 0.45 eV on average (17%; DD-r²SCAN's missed by 12% and HISS's by 11%) and by up to 1.3 in ZnO, though changes over 0.2 eV within a host all had the right sign. Ten widths in GaN were within 11% on average, but their order was unreliable.", "cross_sections": "Missed badly. 30 of 44 got a value. The 16 that release under three times their relaxation energy were off by a median factor of 10, and by up to 10⁵. The other 14 were off by a median factor of about 6,000, and by up to 10¹⁰ or more, nearly all too low, as were all 7 at attractive centres.", "barriers": "Missed. The cross-sections' own had a value for only 11, which missed by 0.02 eV on average, or as much as their size. Of the 16 classical barriers on the curves, 8 were under 0.1 eV, and the rest were 0.12 to 2.3 eV. So a high barrier or a small cross-section here doesn't show that the real capture is slow."}, "known_error": "A random sample, of 69 levels of 25 defects, was repeated in HSE06 in a cell about twice as large, at one k-point. In gaps over 2 eV the levels moved by 0.3% of the gap on average, the relaxation energies by 1.5% of their mean and the barriers by 5% of theirs. In narrower gaps those were 1.3%, 7% and 27%, the last mostly in a few cases. Cross-sections typically moved under twofold, but at worst by over 10⁵ (in Ge). By the later, fuller set of those repeats, about one in nine distances between the minima, and one in seven Huang–Rhys factors, moved by 10% or more. Searching 26 crossings in all coordinates changed their barriers by about 20% of their mean, and lowered 5 by over 0.1 eV. In a small cell, VASP's HSE06 repeated 172 sums of the two relaxation energies to 0.3% of their mean in the wider gaps, and to 0.5% in the narrower. In one more it ended in another electronic state, and was 55% higher. A barrier that rests on an extended curve is rough. Searching 61 defects again, with three times the random moves, found a lower state at 7 of their 183 stable charges (4%).", "definitions": "Q is the mass-weighted distance along the straight line from the higher charge's minimum (x = 0) to the lower's (x = 1). A charge's relaxation energy is its energy at the other's structure above its own minimum. Its phonon energy is from the cell's curvature along Q about that minimum, and its Huang–Rhys factor counts the phonons in its relaxation. A barrier on the curves is the least classical energy at which the two states meet, with the carrier at its band's edge. Tunnelling or a crossing off the line can make a real activation energy far lower, and a repulsive centre's field adds to it. Marcus's is (released − λ)²/4λ, for the mean relaxation energy λ, where the two are within twofold. A capture is inverted if it releases more than the final charge's relaxation energy. Light's energies are vertical ones, between the level and that band's edge. They're given where they lie in the gap and both charges keep the carrier on the defect, and don't show that it glows. A width is at half height, for a Gaussian. It takes one vibration along the line for all those in the cell, and so is narrower than they would give wherever soft and stiff ones both take part. A cross-section is for direct capture by many phonons alone, into one final structure, and is the coefficient over √(3kT/m), with the density-of-states mass. It leaves out capture through excited or hydrogen-like states, other vibrations, Auger capture and light, so a real one can be far larger. The carrier is taken to be in its band, though many oxides trap holes by themselves. A host's atom between the sites, with an empty site beside it, has sometimes just swung aside by about 1 Å, with its bonds whole. A small v is a vacancy.", "notes_with_values_in_HSE06_unless_they_name_another_method": ["In this host HSE06 traps a hole with no defect, about 0.11 eV from its band's edge. So a defect binds one only by as much as its level is deeper than that.", "Some of these results are doubtful; see the notes after them."], "band_gap_eV": {"HSE06": 5.72, "DD-r²SCAN": 6.58, "HISS": 6.58, "r²SCAN": 4.59}, "level_above_valence_band_eV": {"HSE06": 3.64, "DD-r²SCAN": 4.15, "HISS": 4.3, "r²SCAN": 2.86}, "distance_between_the_minima_u½Å": {"HSE06": 4.18, "DD-r²SCAN": 4.19, "HISS": 4.17, "r²SCAN": 3.9}, "longest_move_of_an_atom_Å": {"HSE06": 0.26, "DD-r²SCAN": 0.26, "HISS": 0.26, "r²SCAN": 0.24}, "part_of_each_relaxation_energy_from_ions_beyond_the_cell_eV": 0.28, "states": [{"charge": 0, "net_spin_μB": 1, "structure_in_HSE06": "One N lies 0.54 Å from a 3-fold site of O, with 1 C at 1.43 Å and 3 Hf at 2.10 to 2.46 Å. One C lies 0.59 Å from a 4-fold site of O, with 1 N at 1.43 Å, 4 Hf at 2.11 to 2.41 Å and 2 O at 2.68 to 2.73 Å. Those two atoms are 1.43 Å apart.", "relaxation_energy_eV": {"HSE06": 1.17, "DD-r²SCAN": 1.22, "HISS": 1.26, "r²SCAN": 1.1}, "phonon_energy_meV": {"HSE06": 21, "DD-r²SCAN": 22, "HISS": 22, "r²SCAN": 22}, "Huang_Rhys_factor": {"HSE06": 45.0, "DD-r²SCAN": 46.0, "HISS": 47.0, "r²SCAN": 41.0}}, {"charge": -1, "net_spin_μB": 0, "structure_in_HSE06": "One N lies 0.50 Å from a 3-fold site of O, with 1 C at 1.56 Å, 3 Hf at 2.11 to 2.15 Å and 2 O at 2.72 to 2.74 Å. One C lies 0.52 Å from a 4-fold site of O, with 1 N at 1.56 Å and 4 Hf at 2.08 to 2.32 Å. Those two atoms are 1.56 Å apart.", "relaxation_energy_eV": {"HSE06": 1.11, "DD-r²SCAN": 1.15, "HISS": 1.19, "r²SCAN": 1.03}, "phonon_energy_meV": {"HSE06": 22, "DD-r²SCAN": 22, "HISS": 23, "r²SCAN": 22}, "Huang_Rhys_factor": {"HSE06": 41.0, "DD-r²SCAN": 42.0, "HISS": 43.0, "r²SCAN": 37.0}}], "electron_capture": {"reaction": "C_O–N_O(0) + e⁻ → C_O–N_O(-1)", "centre": "neutral", "energy_released_eV": {"HSE06": 2.08, "DD-r²SCAN": 2.43, "HISS": 2.27, "r²SCAN": 1.73}, "Marcus's_barrier_eV": {"HSE06": 0.19, "DD-r²SCAN": 0.33, "HISS": 0.22, "r²SCAN": 0.1}, "emitted_light_eV": {"HSE06": 0.96, "DD-r²SCAN": 1.28, "HISS": 1.08, "r²SCAN": 0.7}, "its_width_at_0_K_eV": {"HSE06": 0.45, "DD-r²SCAN": 0.46, "HISS": 0.47, "r²SCAN": 0.45}, "absorbed_light_that_frees_the_carrier_eV": {"HSE06": 3.25, "DD-r²SCAN": 3.64, "HISS": 3.53, "r²SCAN": 2.83}, "direct_multiphonon_cross_section_at_300_K_cm²": {"HSE06": 6.7e-19, "DD-r²SCAN": 9.6e-21, "HISS": 2.2e-19, "r²SCAN": 1.1e-17}, "its_range_among_the_hybrids_in_decades": 1.8, "in_HSE06": {"coupling_eV_per_u½Å": 0.003, "coupling_taken_at": "C_O–N_O(-1)", "Sommerfeld_factor_at_300_K": 1.0, "coefficient_at_300_K_cm³_per_s": 6.2e-12, "cross_section_cm²": {"150 K": 2.3e-19, "450 K": 1.8e-18}, "its_activation_energy_near_300_K_eV": 0.06}}, "hole_capture": {"reaction": "C_O–N_O(-1) + h⁺ → C_O–N_O(0)", "centre": "attractive", "energy_released_eV": {"HSE06": 3.64, "DD-r²SCAN": 4.15, "HISS": 4.3, "r²SCAN": 2.86}, "barrier_on_the_curves_eV": {"DD-r²SCAN": "over 2.5", "HISS": "over 2.5"}, "Marcus's_barrier_eV": {"HSE06": 1.37, "DD-r²SCAN": 1.87, "HISS": 1.93, "r²SCAN": 0.75}, "emitted_light_eV": {"HSE06": 2.47, "DD-r²SCAN": 2.94, "HISS": 3.04, "r²SCAN": 1.76}, "its_width_at_0_K_eV": {"HSE06": 0.48, "DD-r²SCAN": 0.49, "HISS": 0.49, "r²SCAN": 0.47}, "absorbed_light_that_frees_the_carrier_eV": {"HSE06": 4.76, "DD-r²SCAN": 5.3, "HISS": 5.5, "r²SCAN": 3.89}, "doubts_on_the_cross_section": "In HSE06 the capture releases over three times its relaxation energy, where one vibration gives far too little, and other routes usually take over. An attractive centre often captures much faster through its hydrogen-like states.", "direct_multiphonon_cross_section_at_300_K_cm²": {"HSE06": "under 1e-24", "DD-r²SCAN": "under 1e-24", "HISS": "under 1e-24", "r²SCAN": 1.3e-21}, "in_HSE06": {"coupling_eV_per_u½Å": 0.0095, "coupling_taken_at": "C_O–N_O(0)", "Sommerfeld_factor_at_300_K": 15.0}}, "agreement_between_methods": {"the_level_lies": {"in the gap's upper half": "HSE06, DD-r²SCAN, HISS and r²SCAN"}, "the_lower_barrier_on_the_curves_is": {"the electron's": "HSE06, DD-r²SCAN, HISS and r²SCAN"}, "the_electron's_capture_is": {"inverted": "HSE06, DD-r²SCAN, HISS and r²SCAN"}, "the_hole's_capture_is": {"inverted": "HSE06, DD-r²SCAN, HISS and r²SCAN"}, "range_of_λ_among_the_hybrids_as_percent_of_its_mean": 7}, "atoms_in_HSE06": {"orbital_that_takes_the_carrier": "By Löwdin's projections at x = 0.5 and one k-point, which can make like atoms differ, it has 30% on C1 (mostly p), 28% on N1 (mostly p), 8% on Hf3 (mostly d), 7% on Hf4 (mostly d) and 6% on Hf5 (mostly d), and 1% on the half of the atoms that is furthest from the defect.", "bonds_and_near_distances_that_change_most_Å_from_0_to_-1": ["Hf5–N1 2.458 → 2.129", "O6–Hf5 2.271 → 2.538", "O5–Hf5 2.148 → 2.360", "N1–C1 1.429 → 1.563", "Hf3–C1 2.403 → 2.288", "Hf4–C1 2.410 → 2.318"], "columns": "atom | place at x = 0, in Å from the defect's middle | move to x = 1, in Å | moments at x = 0 and 1, in μB | Bader charges likewise", "nearest_atoms": ["N1 | -0.62 -0.19 -0.30 | -0.03 -0.09 -0.05 | 0.33 0.00 | -1.39 -1.49", "C1 | 0.62 0.19 0.30 | 0.07 -0.02 0.02 | 0.30 0.00 | -0.92 -1.27", "Hf1 | 0.10 1.48 -1.35 | -0.03 -0.02 0.05 | 0.02 0.00 | 2.62 2.62", "Hf2 | -0.47 -0.96 1.69 | 0.04 0.04 0.00 | 0.04 0.00 | 2.58 2.56", "Hf3 | 2.18 -1.30 -0.74 | -0.07 0.03 0.02 | 0.10 0.00 | 2.72 2.70", "Hf4 | 1.74 1.69 1.82 | -0.04 -0.03 -0.04 | 0.07 0.00 | 2.72 2.69", "Hf5 | -2.78 -1.29 -0.69 | 0.23 0.11 0.04 | 0.02 0.00 | 2.76 2.70", "O1 | 0.71 2.87 0.18 | -0.01 0.02 -0.01 | 0.01 0.00 | -1.41 -1.41", "O2 | 0.70 -2.53 0.30 | -0.01 -0.04 0.00 | 0.01 0.00 | -1.40 -1.40", "O3 | 1.65 0.20 -2.25 | -0.01 0.00 -0.01 | 0.00 0.00 | -1.41 -1.41", "O4 | -2.16 -1.97 1.17 | 0.01 0.04 0.04 | 0.00 0.00 | -1.36 -1.36", "O5 | -4.39 -2.39 0.21 | 0.02 0.00 0.02 | 0.00 0.00 | -1.40 -1.41", "O6 | -3.95 -2.33 -2.34 | -0.03 -0.03 -0.05 | 0.00 0.00 | -1.41 -1.40"]}, "curves_in_HSE06": {"columns": "x | Q in u½Å | the cell's energy in eV above its own minimum, of C_O–N_O(0) | of C_O–N_O(-1). Brackets mark a point that the curve leaves out, as one charge's electrons are changing their state there or before it, and a dash one that wasn't obtained.", "points": ["-1.44 | -6.04 | 2.637 | (5.020)", "-1.11 | -4.64 | 1.433 | 3.632", "-0.76 | -3.19 | 0.630 | 2.498", "-0.39 | -1.65 | 0.156 | 1.564", "0.00 | 0.00 | 0.000 | 0.828", "0.25 | 1.05 | 0.057 | 0.482", "0.50 | 2.09 | 0.223 | 0.225", "0.75 | 3.14 | 0.497 | 0.060", "1.00 | 4.18 | 0.888 | 0.000", "1.39 | 5.82 | 1.772 | 0.176", "1.70 | 7.13 | 2.795 | 0.644", "1.99 | 8.34 | 4.083 | 1.448", "2.27 | 9.48 | 5.701 | 2.654"]}, "host_crystal": {"primitive_cell_Å": ["5.1136 0.0000 -0.0068", "0.0000 5.1816 0.0000", "-0.8647 0.0000 5.2237"], "supercell_matrix": [[-1, 2, -1], [1, 2, 1], [2, -1, -1]], "nearest_image_Å": 12.4, "means_over_directions_in_r²SCAN": {"optical_permittivity": 4.55, "static_permittivity": 17.6, "mean_longitudinal_optical_phonon_meV": 83}, "masses_of_one_band_and_valley_in_HSE06": {"electron": {"density_of_states": 1.6, "harmonic_mean": 1.3}, "hole": {"density_of_states": 3.1, "harmonic_mean": 2.7}}}, "notes_on_the_results": {"notes_with_values_in_HSE06_unless_they_name_another_method": ["C_O–N_O(0) is never the lowest charge (a negative U), by at least 0.06 eV: +1 and -3 are equal at 3.71 eV from the valence band's edge, though their lowest states and its own aren't all on one kind of site.", "C_O–N_O(-1) is never the lowest charge (a negative U), by at least 0.00 eV: +1 and -3 are equal at 3.71 eV from the valence band's edge, though their lowest states and its own aren't all on one kind of site.", "When the lowest C_O–N_O(0) was given an electron, it relaxed to a state 0.13 eV above the lowest C_O–N_O(-1)."]}, "run_times": ["HSE06 relaxation and search for lower electronic states in our DFT code, 4 runs (144 atoms): 30 to 37 s each on one H100.", "HSE06 in our DFT code: both charges' relaxations, the points of both curves, and the searches for lower electronic states (144 atoms): 244 s on one H100.", "HSE06 relaxation of the perfect supercell, and band edges in the primitive cell, in our DFT code (144 atoms): 19 s on one H200.", "HSE06 electron–phonon couplings with the band edges in our DFT code (144 atoms): 169 s on one H100.", "DD-r²SCAN in our DFT code: both charges' relaxations, the points of both curves, and the searches for lower electronic states (144 atoms): 288 s on one H100.", "DD-r²SCAN relaxation of the perfect supercell, and band edges in the primitive cell, in our DFT code (144 atoms): 17 s on one H200.", "HISS in our DFT code: both charges' relaxations, the points of both curves, and the searches for lower electronic states (144 atoms): 318 s on one H100.", "HISS relaxation of the perfect supercell, and band edges in the primitive cell, in our DFT code (144 atoms): 49 s on one H200.", "r²SCAN in our DFT code: both charges' relaxations, the points of both curves, and the searches for lower electronic states (144 atoms): 1,190 s on 32 vCPUs (Intel Xeon 6975P-C).", "r²SCAN relaxation of the perfect supercell, and band edges in the primitive cell, in our DFT code (144 atoms): 20 s on 32 vCPUs (AMD EPYC)."]}